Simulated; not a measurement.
{"formula": "TlZn3GaO6", "space_group": "R3m", "property": "relaxed structure and formation energy", "method": {"name": "r²SCAN", "program": "dft", "known_error": "On oxides and halides in our tests, it missed measured formation enthalpies by 0.07 eV per atom and volumes by 1% on average. Its competing phases and elements may have used any of our builds. Put on one zero, their energies agreed within 0.13 meV per atom in nine of ten, but about one magnetic run in fifty ended in another state."}, "notes": ["A learned potential took the relaxation's first steps, and DFT finished it. No distortion of lower symmetry was looked for, except any that an order of spins or orbitals brings, so the crystal may be unstable against one.", "The values with spin–orbit coupling rest on a further run, with no atom moved. All the others leave it out.", "The hull is built from a list of measured and predicted phases of these elements, in the same method. Most of those were relaxed by a learned potential and then loosely by DFT, which in a few left the potential's cell as it was.", "Without spin–orbit coupling, which lowers free atoms of Tl, Pb, Bi and Po, the cohesive energy is too high.", "A label such as Zn1 counts that element's sites, in the structure's order.", "The formation energy is relative to hcp Tl, hcp Zn, α-Ga and O₂ molecules.", "Our list of phases has no other structure of this formula, so none was compared.", "The gap of an oxide of Zn, Cd, In or tetravalent Sn in r²SCAN is often half the real one."], "structure": {"cell": {"a": 3.333, "c": 41.589}, "sites": [["Tl", "3a", 0, 0, 0], ["Zn", "3a", 0, 0, 0.1365], ["Zn", "3a", 0, 0, 0.258], ["Zn", "3a", 0, 0, 0.742], ["Ga", "3a", 0, 0, 0.8638], ["O", "3a", 0, 0, 0.0891], ["O", "3a", 0, 0, 0.1969], ["O", "3a", 0, 0, 0.3047], ["O", "3a", 0, 0, 0.695], ["O", "3a", 0, 0, 0.8168], ["O", "3a", 0, 0, 0.9106]], "relaxed_in": "r²SCAN", "before_relaxation": {"source": "a calculated one, made by putting other elements into a structure from the Materials Project or the Crystallography Open Database and relaxing it with the learned potential PET-OMat", "space_group": "R3m", "cell": {"a": 3.377, "c": 42.422}, "sites": [["Tl", "3a", 0, 0, 0], ["Zn", "3a", 0, 0, 0.1365], ["Zn", "3a", 0, 0, 0.2583], ["Zn", "3a", 0, 0, 0.7417], ["Ga", "3a", 0, 0, 0.864], ["O", "3a", 0, 0, 0.0893], ["O", "3a", 0, 0, 0.1971], ["O", "3a", 0, 0, 0.3048], ["O", "3a", 0, 0, 0.6949], ["O", "3a", 0, 0, 0.817], ["O", "3a", 0, 0, 0.9107]]}}, "values": {"formation_energy_eV_per_atom": -1.534, "energy_above_hull_meV_per_atom": 28, "cohesive_energy_eV_per_atom": 3.93, "band_gap_eV": 0.96, "gap_is_direct": true, "least_direct_gap_eV": 0.96, "density_g_per_cm3": 7.05, "volume_Å3_per_atom": 12.12, "magnetic_order": "none", "formation_energy_with_spin_orbit_eV_per_atom": -1.525, "band_gap_with_spin_orbit_eV": 0.93, "least_direct_gap_with_spin_orbit_eV": 0.93, "dimensions_of_bonding": 3, "is_polar": true, "nearest_neighbours_Å": {"Ga–O": 1.92, "Zn–O": 1.94, "Tl–O": 2.26}, "neighbours": {"Tl": "6 O at 2.26 Å [TlO₆ octahedron, angles 85 to 95°]", "Zn1 and Zn2": "5 O (4 at 1.94 to 2.01 and 1 at 2.51 to 2.54 Å) [distorted ZnO₅ trigonal bipyramid]", "Zn3": "4 O (1 at 1.95 and 3 at 2.01 Å) [ZnO₄ tetrahedron]", "Ga": "5 O (3 at 1.92, 1 at 1.95 and 1 at 1.96 Å) [GaO₅ trigonal bipyramid]", "O1": "4 Zn (1 at 1.97 and 3 at 2.01 Å)", "O2": "3 Ga at 1.92 Å and 2 Zn at 2.51 and 2.54 Å", "O3 and O4": "1 Zn at 1.94 to 1.95 Å and 3 Tl at 2.26 Å", "O5 and O6": "1 Ga at 1.95 to 1.96 Å and 3 Zn at 2.01 Å"}, "shortest_distances_of_other_pairs_Å": {"Zn–Ga": 3.17, "Zn–Zn": 3.19, "Tl–Tl": 3.33, "Ga–Ga": 3.33, "Tl–Zn": 3.68}, "lowest_mixture_of_other_formulas": [{"formula": "ZnO", "space_group": "P6_3mc", "share_of_atoms": 0.455, "formation_energy_eV_per_atom": -1.636, "structure_is_from": "the Materials Project"}, {"formula": "ZnGa2O4", "space_group": "Fd-3m", "share_of_atoms": 0.318, "formation_energy_eV_per_atom": -2.012, "structure_is_from": "the Materials Project"}, {"formula": "Tl2O3", "space_group": "Ia-3", "share_of_atoms": 0.227, "formation_energy_eV_per_atom": -0.783, "structure_is_from": "the Materials Project"}], "energy_above_that_mixture_meV_per_atom": 28}, "notes_on_the_results": {"notes": ["Through its 6 O, Tl shares edges with 6 Tl, and corners with 6 Zn. Through its 5 O, Zn1 shares edges with 3 Ga, and corners with 10 Zn (Zn–O–Zn 107 to 180°). Through its 5 O, Zn2 shares edges with 3 Ga, and corners with 3 Tl and 7 Zn (Zn–O–Zn 112 to 180°). Through its 4 O, Zn3 shares corners with 3 Tl and 9 Zn (Zn–O–Zn 107 to 112°). Through its 5 O, Ga shares edges with 6 Zn, and corners with 6 Ga (Ga–O–Ga 120°).", "No moments survive from a start with parallel spins.", "The band gap is direct, at Γ."]}, "run_times": {"relaxation_and_ground_state": ["r²SCAN single point, 4 runs (11 atoms): from 6 s (121 k-points) to 18 s (361 k-points) on 4 vCPUs, summing to 44 s.", "r²SCAN relaxation (11 atoms, 169 k-points, 4 steps): 10 s on 4 vCPUs (Intel Xeon 6975P-C).", "r²SCAN single point with band energies, 2 runs (11 atoms, 196 k-points): 10 s (bands at 3 k-points) and 19 s (bands at 111 k-points) on 4 vCPUs (Intel Xeon).", "r²SCAN+SOC single point with band energies (11 atoms, 121 k-points, bands at 6 k-points): 16 s on 4 vCPUs (Intel Xeon 6975P-C).", "Together these used 6.6 vCPU-minutes."]}}